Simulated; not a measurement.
{"formula": "Ca2Ag3AuAl4", "space_group": "P-4m2", "property": "relaxed structure and formation energy", "method": {"name": "r²SCAN", "program": "dft", "known_error": "On alloys and other crystals with few anions or none in our tests, it missed measured formation enthalpies by 0.05 eV per atom and volumes by 1.5% on average. Its competing phases and elements may have used any of our builds. Put on one zero, their energies agreed within 0.13 meV per atom in nine of ten, but about one magnetic run in fifty ended in another state."}, "notes": ["A learned potential took the relaxation's first steps, and DFT finished it. No distortion of lower symmetry was looked for, except any that an order of spins or orbitals brings, so the crystal may be unstable against one.", "The values with spin–orbit coupling rest on a further run, with no atom moved. All the others leave it out.", "The hull is built from a list of measured and predicted phases of these elements, in the same method. Most of those were relaxed by a learned potential and then loosely by DFT, which in a few left the potential's cell as it was.", "In our tests the cohesive energies of 22 transition metals missed by 0.4 eV per atom on average, and a compound carries its elements' errors in proportion.", "The states at the Fermi level are averaged over about 0.1 eV.", "A label such as Ag1 counts that element's sites, in the structure's order.", "The formation energy is relative to fcc Ca, fcc Ag, fcc Au and fcc Al.", "Our list of phases has no other structure of this formula, so none was compared."], "structure": {"cell": {"a": 4.367, "c": 10.788}, "sites": [["Ca", "2g", 0, 0.5, 0.249], ["Ag", "1a", 0, 0, 0], ["Ag", "2g", 0, 0.5, 0.6373], ["Au", "1b", 0.5, 0.5, 0], ["Al", "1c", 0.5, 0.5, 0.5], ["Al", "1d", 0, 0, 0.5], ["Al", "2g", 0, 0.5, 0.8735]], "relaxed_in": "r²SCAN", "before_relaxation": {"source": "a calculated one from the Alexandria database", "space_group": "P-4m2", "cell": {"a": 4.361, "c": 11.029}, "sites": [["Ca", "2g", 0, 0.5, 0.2501], ["Ag", "1a", 0, 0, 0], ["Ag", "2g", 0, 0.5, 0.6386], ["Au", "1b", 0.5, 0.5, 0], ["Al", "1c", 0.5, 0.5, 0.5], ["Al", "1d", 0, 0, 0.5], ["Al", "2g", 0, 0.5, 0.8713]]}}, "values": {"formation_energy_eV_per_atom": -0.345, "energy_above_hull_meV_per_atom": 71, "cohesive_energy_eV_per_atom": 3.4, "band_gap_eV": 0.0, "states_at_fermi_level_per_eV_per_atom": 0.41, "unenhanced_sommerfeld_coefficient_mJ_per_K2_per_mol_of_atoms": 0.96, "density_g_per_cm3": 5.72, "volume_Å3_per_atom": 20.57, "magnetic_order": "none", "formation_energy_with_spin_orbit_eV_per_atom": -0.353, "band_gap_with_spin_orbit_eV": 0.0, "states_at_fermi_level_with_spin_orbit_per_eV_per_atom": 0.41, "dimensions_of_bonding": 3, "is_polar": false, "nearest_neighbours_Å": {"Ag–Al": 2.55, "Au–Al": 2.57, "Ca–Ag": 3.32}, "neighbours": {"Ca": "6 Ag (4 at 3.32 and 2 at 3.46 Å), 8 Al (4 at 3.36 and 4 at 3.48 Å) and 2 Au at 3.46 Å", "Ag1": "4 Al at 2.57 Å, 4 Au at 3.09 Å and 4 Ca at 3.46 Å [distorted cuboctahedron]", "Ag2": "5 Al (1 at 2.55 and 4 at 2.64 Å) and 4 Ca at 3.32 Å", "Au": "4 Al at 2.57 Å, 4 Ag at 3.09 Å and 4 Ca at 3.46 Å [distorted cuboctahedron]", "Al1 and Al2": "4 Ag at 2.64 Å, 4 Al at 3.09 Å and 4 Ca at 3.48 Å [distorted cuboctahedron]", "Al3": "3 Ag (1 at 2.55 and 2 at 2.57 Å), 2 Au at 2.57 Å and 4 Ca at 3.36 Å"}, "lowest_mixture_of_other_formulas": [{"formula": "CaAg3Al2", "space_group": "Cmmm", "share_of_atoms": 0.4, "formation_energy_eV_per_atom": -0.275, "structure_is_by_analogy": true}, {"formula": "CaAg2Al3", "space_group": "P6/mmm", "share_of_atoms": 0.3, "formation_energy_eV_per_atom": -0.302, "structure_is_from": "Alexandria"}, {"formula": "Ca2Au3Al4", "space_group": "Pnma", "share_of_atoms": 0.15, "formation_energy_eV_per_atom": -0.687, "structure_is_by_analogy": true}, {"formula": "CaAuAl", "space_group": "Pnma", "share_of_atoms": 0.15, "formation_energy_eV_per_atom": -0.752, "structure_is_from": "the Materials Project"}], "energy_above_that_mixture_meV_per_atom": 71}, "notes_on_the_results": {"notes": ["No lower state came from starting with parallel spins."]}, "run_times": {"relaxation_and_ground_state": ["The learned potential PET-MAD, first guess at the structure, which DFT may not use (10 atoms): 15 s on 4 vCPUs (AMD EPYC).", "r²SCAN single point, 5 runs (10 atoms): from 13 s (192 k-points, light settings) to 23 s (432 k-points) on 4 vCPUs (AMD EPYC), summing to 94 s.", "r²SCAN relaxation (10 atoms, 196 k-points, 4 steps): 10 s on 16 vCPUs (AMD EPYC).", "r²SCAN single point with band energies (10 atoms, 256 k-points, bands at 121 k-points): 17 s on 16 vCPUs (AMD EPYC).", "r²SCAN single point with density of states (10 atoms, 147 k-points, 1,176-point k-mesh for the density of states): 10 s on 16 vCPUs (AMD EPYC).", "r²SCAN+SOC single point with density of states (10 atoms, 147 k-points, 1,176-point k-mesh for the density of states): 24 s on 16 vCPUs (AMD EPYC).", "Together these used 24 vCPU-minutes."]}}